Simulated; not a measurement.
{"formula": "CsGaCl4", "space_group": "Pnma", "property": "effective masses", "method": {"name": "r²SCAN+rVV10 without spin–orbit coupling or phonons, as the bare bands' conductivity masses, averaged over each edge's carriers at 300 K", "program": "The DFT code and BoltzTraP2 26.3.1", "known_error": "We have no test on bands as narrow as its holes', whose masses depend strongly on the functional, and whose real carriers often hop as small polarons, while in our tests the electrons' masses of 12 semiconductors were 8% off HSE06's."}, "notes": ["A carrier's mass is the harmonic mean over directions.", "The distance to the next band is the least at one k-point, among the states within 0.1 eV of the edge.", "Values are capped at 50 mₑ. A heavier mass is only rough, and the interpolation's noise can make it far too light.", "The remaining notes are on the crystal's structure and ground state.", "The gap of a halide in r²SCAN+rVV10 is typically 25 to 35% too narrow, by our tests."], "structure": {"cell": {"a": 11.607, "b": 7.006, "c": 9.259}, "sites": [["Cs", "4c", 0.1796, 0.25, 0.1707], ["Ga", "4c", 0.0741, 0.25, 0.6927], ["Cl", "4c", 0.2262, 0.25, 0.555], ["Cl", "4c", 0.4136, 0.25, 0.9283], ["Cl", "8d", 0.0835, 0.0002, 0.8334]], "relaxed_in": "r²SCAN+rVV10", "starting_structure": "a measured one from the Crystallography Open Database"}, "values": {"electron_mass_mₑ": 0.65, "electron_masses_by_direction_mₑ": {"along b": 0.48, "along c": 0.68, "along a": 0.9}, "electron_density_of_states_mass_mₑ": 0.63, "effective_density_of_conduction_states_at_300_K_per_cm3": 1.3e+19, "conduction_bottom_at": "Γ", "distance_to_the_next_conduction_band_eV": 0.14, "hole_mass_mₑ": 5.5, "hole_masses_by_direction_mₑ": {"along b": 2.0, "along c": 36, "along a": "over 50"}, "hole_density_of_states_mass_mₑ": 10, "effective_density_of_valence_states_at_300_K_per_cm3": 7.9e+20, "valence_top_at": "Γ", "distance_to_the_next_valence_band_eV": 0.0}, "ground_state": {"method": "r²SCAN+rVV10", "program": "dft", "energy_above_hull_meV_per_atom": 0, "magnetic_order": "none"}, "notes_on_the_results": {"notes": ["Holes, whose edge lies at Γ: 2.00 mₑ along b, 35.7 along c and 53 along a, with a harmonic mean of 5.49. Their density-of-states mass, with all bands and valleys, is 10.0 mₑ. At the edge's own wavevector, the next band lies 0.03 eV lower. Among the states within 0.1 eV of the edge, that vertical distance falls to zero."]}, "run_times": {"this_property": ["r²SCAN+rVV10 single point with band energies, 5 runs (24 atoms, 18 k-points): from 11 s (bands at 20 k-points) to 68 s (bands at 320 k-points) on 16 vCPUs (AMD EPYC), summing to 3.5 min.", "r²SCAN+rVV10 single point with band energies (24 atoms, 18 k-points, bands at 1 k-point): 14 s on 4 vCPUs (AMD EPYC).", "BoltzTraP2, band interpolation and Boltzmann transport (24 atoms, 18 bands, 205 irreducible k-points): 4 s on 4 vCPUs (Intel Xeon).", "Together these used 58 vCPU-minutes."]}}